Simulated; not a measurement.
{"series": "XPS lines: Impurities in place of O at interface 1, in a stack of monoclinic HfO₂(010) between W(110) electrodes, by the element", "what_changes": "the element. The atom with the hole differs too, as each member says", "about": "These values are gathered from the members' own records, and the series may have further members that aren't given here. A pair of members is compared in the methods that have both. The methods disagree on it if two put it in opposite orders, each by more than any stated margin, and it's otherwise too close to tell if one is within that margin. Signs are counted likewise. A percentage is null where the mean size is within the margin. Agreement between methods doesn't show that they're right.", "quantities": [{"quantity": "the change that the defect makes in an atom's Hf 4f binding energy, in eV", "methods_and_checks": ["XPS binding energies by ΔSCF in VASP 6.6.1, with plane waves to 420 eV and PAW potentials, in the meta-GGA r²SCAN, the meta-GGA LAK and the GGA PBEsol, each self-consistent. A binding energy is the total energy with one core electron taken from one atom, less the ground state's, with the atoms held. The valence electrons relax about the hole. The hole is spherical and has no spin, and the other core electrons are frozen, so there are no multiplets, spin–orbit splittings, satellites or widths. The structures were relaxed beforehand in our DFT code's r²SCAN. The runs have the one k-point (¼, ¼, 0), 0.2 eV of Gaussian smearing and no spin. The electron goes to the Fermi level, so the cell stays neutral. The hole's periodic images are removed by this study's own model of a Gaussian charge between grounded plates, with the oxide's calculated optical permittivity. The metal's electrons screen the hole, partly on its own atom, whose gain is counted in the bands within about 1 eV of the Fermi level. Holes are made only in the metal and within about 5.5 Å of it, since in so small a cell a further one and its images can pull the oxide's conduction band down to the Fermi level. The defect has the lowest form that a search found near its site, from starts that were built by rule or proposed by learned potentials. It's named as it was built, and its bonds show what it became. Only a few of the added and near atoms have a hole. Most near ones were picked for a bond to an added atom or for the largest change of their potential in our DFT code, so they aren't typical. The Fermi level sets its charge. Its own images are removed by that model too, with the static permittivity and a charge that is fitted to the far atoms' levels. Each binding energy is calculated as a difference from the same line in a gas. A shift uses no measured value. Against measurements, this study's HSE06 values (r²SCAN's at metals) were off on average by 0.32 eV (28.4%) in 55 shifts of atoms at interfaces or defects (with the right sign in 50 of the 51 of 0.3 eV or more), 0.33 eV (12.1%) in 16 shifts between layers (with the right sign in 16 of the 16 of 0.3 eV or more) and 0.42 eV (42% of a typical shift of 1 eV) in 38 lines counted from another element's or from a metal's Fermi level. Our marks are 25% with nine right signs in ten for each of the first two groups, and 0.5 eV for the third. By those, the first misses. Without GeO₂'s values, whose miss led us to change Ge's PAW file, the first group was 0.29 eV (26.6%) off, and the first misses. 49 more measured values have no calculated one. A measured peak's assignment to a bonding is itself often inferred, and some were measured on another shell, as Ga's and Ge's 3d. As a test of the frozen core, HSE06's shifts between gas molecules were set against all-electron ΔSCF in PySCF: Hf 4f was, on average over 3 shifts, 0.29 eV (21%) too large. Each value is one atom's, in one small model, and atoms of one bonding differ by a few tenths of an eV in a glass. The core is frozen but for the hole."], "members": [{"member": "C in place of O (built at O77), 1.4 Å outside the electrode's outer plane at interface 1: Hf91, 4.3 Å from the defect's centre, with bonds to five O and one W", "note": "With the defect, C244 lies 2.5 Å from the site of O77, on which it was put. In r²SCAN, LAK and PBEsol the hole on Hf91 with the defect takes much of an electron from the metal, so its line is a well-screened state's, up to about 1 eV under the poorly screened one. In r²SCAN, LAK and PBEsol the hole on Hf91 in the clean stack takes much of an electron from the metal, so its line is a well-screened state's, up to about 1 eV under the poorly screened one.", "r²SCAN": -0.1, "LAK": -0.16, "PBEsol": 0.0}, {"member": "N in place of O (built at O77), 1.5 Å outside the electrode's outer plane at interface 1: Hf91, 4.3 Å from the defect's centre, with bonds to five O and one W", "note": "With the defect, N244 lies 2.5 Å from the site of O77, on which it was put. In r²SCAN, LAK and PBEsol the hole on Hf91 with the defect takes much of an electron from the metal, so its line is a well-screened state's, up to about 1 eV under the poorly screened one. In r²SCAN, LAK and PBEsol the hole on Hf91 in the clean stack takes much of an electron from the metal, so its line is a well-screened state's, up to about 1 eV under the poorly screened one.", "r²SCAN": -0.16, "LAK": -0.2, "PBEsol": -0.05}], "agreement": {"margin": 0.1, "all methods": {"on_each_member's_sign": {"agree": 0, "disagree": 0, "too_close_to_tell": 2}, "on_each_pair's_order": {"agree": 0, "disagree": 0, "too_close_to_tell": 1}}, "LAK against r²SCAN": {"on_each_member's_sign": {"agree": 1, "disagree": 0, "too_close_to_tell": 1}, "on_each_pair's_order": {"agree": 0, "disagree": 0, "too_close_to_tell": 1}, "mean_difference": -0.05, "mean_absolute_difference_as_percent_of_the_mean_size": 38.5, "mean_absolute_difference_in_changes_between_members_as_percent_of_their_mean_size": null}, "PBEsol against r²SCAN": {"on_each_member's_sign": {"agree": 0, "disagree": 0, "too_close_to_tell": 2}, "on_each_pair's_order": {"agree": 0, "disagree": 0, "too_close_to_tell": 1}, "mean_difference": 0.105, "mean_absolute_difference_as_percent_of_the_mean_size": 80.8, "mean_absolute_difference_in_changes_between_members_as_percent_of_their_mean_size": null}}}, {"quantity": "the change that the defect makes in an atom's O 1s binding energy, in eV", "methods_and_checks": ["XPS binding energies by ΔSCF in VASP 6.6.1, with plane waves to 420 eV and PAW potentials, in the meta-GGA r²SCAN, the meta-GGA LAK and the GGA PBEsol, each self-consistent. A binding energy is the total energy with one core electron taken from one atom, less the ground state's, with the atoms held. The valence electrons relax about the hole. The hole is spherical and has no spin, and the other core electrons are frozen, so there are no multiplets, spin–orbit splittings, satellites or widths. The structures were relaxed beforehand in our DFT code's r²SCAN. The runs have the one k-point (¼, ¼, 0), 0.2 eV of Gaussian smearing and no spin. The electron goes to the Fermi level, so the cell stays neutral. The hole's periodic images are removed by this study's own model of a Gaussian charge between grounded plates, with the oxide's calculated optical permittivity. The metal's electrons screen the hole, partly on its own atom, whose gain is counted in the bands within about 1 eV of the Fermi level. Holes are made only in the metal and within about 5.5 Å of it, since in so small a cell a further one and its images can pull the oxide's conduction band down to the Fermi level. The defect has the lowest form that a search found near its site, from starts that were built by rule or proposed by learned potentials. It's named as it was built, and its bonds show what it became. Only a few of the added and near atoms have a hole. Most near ones were picked for a bond to an added atom or for the largest change of their potential in our DFT code, so they aren't typical. The Fermi level sets its charge. Its own images are removed by that model too, with the static permittivity and a charge that is fitted to the far atoms' levels. Each binding energy is calculated as a difference from the same line in a gas, and put on an absolute scale by the measured O 1s at 539.9 eV in H₂O (as given in Huang, J. Chem. Theory Comput., 20, 7990, 2024). A shift uses no measured value. Against measurements, this study's HSE06 values (r²SCAN's at metals) were off on average by 0.32 eV (28.4%) in 55 shifts of atoms at interfaces or defects (with the right sign in 50 of the 51 of 0.3 eV or more), 0.33 eV (12.1%) in 16 shifts between layers (with the right sign in 16 of the 16 of 0.3 eV or more) and 0.42 eV (42% of a typical shift of 1 eV) in 38 lines counted from another element's or from a metal's Fermi level. Our marks are 25% with nine right signs in ten for each of the first two groups, and 0.5 eV for the third. By those, the first misses. Without GeO₂'s values, whose miss led us to change Ge's PAW file, the first group was 0.29 eV (26.6%) off, and the first misses. 49 more measured values have no calculated one. A measured peak's assignment to a bonding is itself often inferred, and some were measured on another shell, as Ga's and Ge's 3d. Of the shifts in the first two groups, O's 12 were 0.50 eV (32.1%) off. As a test of the frozen core, HSE06's shifts between gas molecules were set against all-electron ΔSCF in PySCF: O 1s was, on average over 15 shifts, 0.02 eV (1%) off. Each value is one atom's, in one small model, and atoms of one bonding differ by a few tenths of an eV in a glass. The core is frozen but for the hole."], "members": [{"member": "C in place of O (built at O77), 1.4 Å outside the electrode's outer plane at interface 1: O105, 4.0 Å from the defect's centre, with bonds to three Hf", "note": "With the defect, C244 lies 2.5 Å from the site of O77, on which it was put.", "r²SCAN": -0.12, "LAK": -0.11, "PBEsol": -0.13}, {"member": "N in place of O (built at O77), 1.5 Å outside the electrode's outer plane at interface 1: O102, 4.0 Å from the defect's centre, with bonds to four Hf", "note": "With the defect, N244 lies 2.5 Å from the site of O77, on which it was put.", "r²SCAN": -0.09, "LAK": -0.08, "PBEsol": -0.1}], "agreement": {"margin": 0.1, "all methods": {"on_each_member's_sign": {"agree": 1, "disagree": 0, "too_close_to_tell": 1}, "on_each_pair's_order": {"agree": 0, "disagree": 0, "too_close_to_tell": 1}}, "LAK against r²SCAN": {"on_each_member's_sign": {"agree": 1, "disagree": 0, "too_close_to_tell": 1}, "on_each_pair's_order": {"agree": 0, "disagree": 0, "too_close_to_tell": 1}, "mean_difference": 0.01, "mean_absolute_difference_as_percent_of_the_mean_size": 9.5, "mean_absolute_difference_in_changes_between_members_as_percent_of_their_mean_size": null}, "PBEsol against r²SCAN": {"on_each_member's_sign": {"agree": 1, "disagree": 0, "too_close_to_tell": 1}, "on_each_pair's_order": {"agree": 0, "disagree": 0, "too_close_to_tell": 1}, "mean_difference": -0.01, "mean_absolute_difference_as_percent_of_the_mean_size": 9.5, "mean_absolute_difference_in_changes_between_members_as_percent_of_their_mean_size": null}}}, {"quantity": "the change that the defect makes in an atom's W 4f binding energy, in eV", "methods_and_checks": ["XPS binding energies by ΔSCF in VASP 6.6.1, with plane waves to 420 eV and PAW potentials, in the meta-GGA r²SCAN, the meta-GGA LAK and the GGA PBEsol, each self-consistent. A binding energy is the total energy with one core electron taken from one atom, less the ground state's, with the atoms held. The valence electrons relax about the hole. The hole is spherical and has no spin, and the other core electrons are frozen, so there are no multiplets, spin–orbit splittings, satellites or widths. The structures were relaxed beforehand in our DFT code's r²SCAN. The runs have the one k-point (¼, ¼, 0), 0.2 eV of Gaussian smearing and no spin. The electron goes to the Fermi level, so the cell stays neutral. The hole's periodic images are removed by this study's own model of a Gaussian charge between grounded plates, with the oxide's calculated optical permittivity. The metal's electrons screen the hole, partly on its own atom, whose gain is counted in the bands within about 1 eV of the Fermi level. Holes are made only in the metal and within about 5.5 Å of it, since in so small a cell a further one and its images can pull the oxide's conduction band down to the Fermi level. The defect has the lowest form that a search found near its site, from starts that were built by rule or proposed by learned potentials. It's named as it was built, and its bonds show what it became. Only a few of the added and near atoms have a hole. Most near ones were picked for a bond to an added atom or for the largest change of their potential in our DFT code, so they aren't typical. The Fermi level sets its charge. Its own images are removed by that model too, with the static permittivity and a charge that is fitted to the far atoms' levels. Each binding energy is calculated as a difference from the same line in a gas, and put on an absolute scale by the measured W 4f₇/₂ at 37.92 eV in W(CO)₆ (as given in Chen, Lawrence Berkeley Laboratory preprint LBL-11443, 1980). A shift uses no measured value. Against measurements, this study's HSE06 values (r²SCAN's at metals) were off on average by 0.32 eV (28.4%) in 55 shifts of atoms at interfaces or defects (with the right sign in 50 of the 51 of 0.3 eV or more), 0.33 eV (12.1%) in 16 shifts between layers (with the right sign in 16 of the 16 of 0.3 eV or more) and 0.42 eV (42% of a typical shift of 1 eV) in 38 lines counted from another element's or from a metal's Fermi level. Our marks are 25% with nine right signs in ten for each of the first two groups, and 0.5 eV for the third. By those, the first misses. Without GeO₂'s values, whose miss led us to change Ge's PAW file, the first group was 0.29 eV (26.6%) off, and the first misses. 49 more measured values have no calculated one. A measured peak's assignment to a bonding is itself often inferred, and some were measured on another shell, as Ga's and Ge's 3d. Of the shifts in the first two groups, W's 3 were 0.08 eV (22%) off, too small. As a test of the frozen core, HSE06's shifts between gas molecules were set against all-electron ΔSCF in PySCF: W 4f was, in one shift, 0.20 eV (5%) too large. Each value is one atom's, in one small model, and atoms of one bonding differ by a few tenths of an eV in a glass. The core is frozen but for the hole."], "members": [{"member": "C in place of O (built at O77), 1.4 Å outside the electrode's outer plane at interface 1: W61, 3.8 Å from the defect's centre, with bonds to ten W and one Hf", "note": "With the defect, C244 lies 2.5 Å from the site of O77, on which it was put.", "r²SCAN": -0.49, "LAK": -0.51, "PBEsol": -0.44}, {"member": "N in place of O (built at O77), 1.5 Å outside the electrode's outer plane at interface 1: W61, 3.8 Å from the defect's centre, with bonds to ten W and one Hf", "note": "With the defect, N244 lies 2.5 Å from the site of O77, on which it was put.", "r²SCAN": -0.51, "LAK": -0.53, "PBEsol": -0.46}], "agreement": {"margin": 0.1, "all methods": {"on_each_member's_sign": {"agree": 2, "disagree": 0}, "on_each_pair's_order": {"agree": 0, "disagree": 0, "too_close_to_tell": 1}}, "LAK against r²SCAN": {"on_each_member's_sign": {"agree": 2, "disagree": 0}, "on_each_pair's_order": {"agree": 0, "disagree": 0, "too_close_to_tell": 1}, "mean_difference": -0.02, "mean_absolute_difference_as_percent_of_the_mean_size": 4.0, "mean_absolute_difference_in_changes_between_members_as_percent_of_their_mean_size": null}, "PBEsol against r²SCAN": {"on_each_member's_sign": {"agree": 2, "disagree": 0}, "on_each_pair's_order": {"agree": 0, "disagree": 0, "too_close_to_tell": 1}, "mean_difference": 0.05, "mean_absolute_difference_as_percent_of_the_mean_size": 10.0, "mean_absolute_difference_in_changes_between_members_as_percent_of_their_mean_size": null}}}]}